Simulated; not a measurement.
{"formula": "AuAl2", "space_group": "Fm-3m", "property": "Raman spectrum", "method": {"name": "harmonic modes at Γ, from force constants by perturbation theory in r²SCAN", "program": "The DFT code, with our own scripts for the modes and their symmetries", "known_error": "In our tests on 8 metals, half of 23 measured Raman lines were met within 2.1%, but three were 13 to 15% off."}, "notes": ["The lines' areas aren't calculated.", "The k-points can move a metal's low modes far: in our tests a denser mesh raised one by half in one metal, and made a large imaginary one real in another.", "The values leave out spin–orbit coupling."], "caution": "Some of these results are doubtful; see the notes after them.", "structure": {"cell": {"a": 6.01}, "sites": [["Au", "4a", 0, 0, 0], ["Al", "8c", 0.25, 0.25, 0.25]], "relaxed_in": "r²SCAN", "starting_structure": "a measured one from the Crystallography Open Database"}, "values": {"lines_allowed_by_symmetry": 1, "strongest_line_cm-1": 258, "strongest_line_percent_of_area": null, "strongest_line_efficiency_1e-9_per_cm_per_sr": null, "total_efficiency_1e-9_per_cm_per_sr": null, "lines": [{"frequency_cm-1": 258, "symmetry": "T2g", "kinetic_energy_and_motion": "Al 100%"}], "optical_modes_by_where_symmetry_allows_them": {"Raman": "T2g", "infrared": "T1u"}}, "ground_state": {"method": "r²SCAN", "program": "dft", "energy_above_hull_meV_per_atom": 0, "magnetic_order": "none"}, "notes_on_the_results": {"notes": ["In r²SCAN the crystal has no gap, so any laser would be in resonance.", "A separate calculation of its harmonic spectrum, by frozen waves, found no imaginary mode at its own wavevectors."]}, "run_times": {"this_property": ["r²SCAN DFPT Γ-point phonons with their ground state (3 atoms, 16×16×16 k-mesh): 24 s on 16 vCPUs (AMD EPYC)."]}}